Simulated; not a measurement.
{"formula": "MgTiAgAu", "space_group": "F-43m", "property": "optical response and colour of a metal", "method": {"name": "r²SCAN", "program": "dft", "known_error": "In our tests on 21 metals, its reflectance near 633 nm missed the measured one by 4 percentage points in the median, but by 19 to 28 in copper, TiN and AuAl₂, and in an earlier test by 38 in VN."}, "notes": ["The spectrum is that of independent particles, without local fields or spin–orbit coupling. The free electrons' damping isn't calculated, but taken as 0.1 eV. The transitions between bands are smeared by 0.1 eV, and their lifetimes, which would smooth peaks and dips, are left out.", "A reflectance is a flat surface's at normal incidence, and the colour is that of its mirror reflection in daylight. They and ε are means over polarisations. The film is free-standing and has that mean ε, and the sunlight is AM1.5G. The sphere is far smaller than the wavelength, and a value for a range is a mean over photon energy. The dip is the lowest clear local minimum from 390 to 750 nm, and its place is only rough.", "The lowest plasmon is taken as the first energy at which ε₁ rises through zero with an ε₂ under 2, or under 5 if that zero is sharp. The strongest peak of energy loss can lie far higher. Over 8 eV ε₁ often grazes zero, so the plasmon can be many eV wide, and another zero could have counted. Its energy hasn't been tested against measurement."], "caution": "The crystal's structure or ground state is in some doubt; see the notes after the results.", "values": {"unscreened_plasma_energy_of_free_electrons_eV": 3.53, "lowest_plasmon_eV": 11.19, "interband_onset_eV": null, "reflectance_percent": {"450 nm": 41, "550 nm": 47, "633 nm": 49, "650 nm": 49}, "permittivity_at_633_nm": {"ε1": -0.59, "ε2": 14}, "dip_in_reflectance": {"wavelength_nm": 460, "reflectance_percent": 40}, "interband_ε2": {"0.5 eV": 61, "0.75 eV": 54, "1 eV": 37, "1.25 eV": 25, "1.5 eV": 19, "2 eV": 14, "3 eV": 12, "5 eV": 16}, "plasmonic_quality_−ε1/ε2_at_633_nm": 0.04, "colour_CIELAB": {"L*": 74, "a*": -1, "b*": 6, "C*": 6}, "sunlight_absorbed_by_an_opaque_piece_percent": 45, "daylight_through_a_10_nm_film_percent": 33, "width_of_hyperbolic_range_eV": null, "absorption_of_a_small_sphere_in_water_um2_per_um3": {"400 to 700 nm": 19, "700 to 1350 nm": 6.7}, "mean_interband_ε2_from_800_to_2500_nm": 38}, "structure": {"cell": {"a": 6.497}, "sites": [["Mg", "4a", 0, 0, 0], ["Ti", "4b", 0.5, 0.5, 0.5], ["Ag", "4c", 0.25, 0.25, 0.25], ["Au", "4d", 0.75, 0.75, 0.75]], "relaxed_in": "r²SCAN", "starting_structure": "a calculated one from the Open Quantum Materials Database"}, "ground_state": {"method": "r²SCAN", "program": "dft", "energy_above_hull_meV_per_atom": 91, "magnetic_order": "antiferromagnetic", "kind_of_order_is_decided_in_this_method": false}, "notes_on_the_results": {"notes": ["The mean ε₁ first rises through zero at 0.44 eV, but with an ε₂ of 71 that is too damped to count as a plasmon. The lowest zero that is sharp, or has little loss, is the plasmon at 11.19 eV.", "Up to 8 eV, the mean ε₂ of the transitions between bands has local peaks of 62 at 0.6 eV and 17 at 4.9 eV. It is already over 1 at 0.3 eV, the lowest energy that is looked at, so no onset is given. A clear window, in which it stays under 1 just above the plasmon, is looked for only where the plasmon lies under 5 eV.", "Between 0.5 and 5 eV, a small sphere of it in water absorbs with its most prominent peak at 3.76 eV, where its cross-section for each volume is 45 μm² per μm³ and ε is 0.16 + 7.1i. The sphere's plasmon needs ε₁ near −3.5 and a small ε₂.", "From 0.40 eV to 0.60 eV, ε₁ is negative for one polarisation and positive for another, and that is the widest of several such stretches. But to count as hyperbolic it has to be larger in size than ε₂ in both, and no such range is 0.05 eV wide. Within that stretch it comes nearest at 0.46 eV, where ε is −10 + 66i along c and 6.5 + 73i along b.", "r²SCAN puts the filled d bands of Ag and Au too high, so any transitions from them begin too low, in a true metal by some tenths of an eV. These are the figures of the magnetic order that is given, and can change much with that order. The plasma energy and colour can be far off if the moments are false. Its magnetic order, with its orbitals, has less symmetry than the structure, and so adds to any difference between polarisations. Domains, or warmth, would average that part out.", "The order of its spins splits polarisations that the structure makes alike, so its contrast between polarisations and any hyperbolic range may owe something to that order, and aren't given as values.", "The remaining notes are on the crystal's structure and ground state.", "The magnetic order is undecided, since the lowest states are too close to rank with confidence. Only some starts reach its moments, and DFT often gives such a metal moments that the real one lacks, so this one's may not be real."]}, "run_times": {"this_property": ["r²SCAN single point with independent-particle optics (8 atoms, 1,728 k-points, 113 bands, k·p interpolation between the k-points, spin-polarised): 3.1 min on 16 vCPUs (Intel Xeon)."]}}